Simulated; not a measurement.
{"formula": "Cs4TeClF", "space_group": "P2_1/m", "property": "electric field gradients and quadrupole couplings", "method": {"name": "r²SCAN+rVV10", "program": "dft", "known_error": "In our tests on 74 crystals, 83 quadrupole couplings of various elements lay typically 10% from the measured ones, and within 25% four times in five, though small ones can be far off."}, "notes": ["The gradients are for atoms at rest. Vzz is the tensor's principal value of largest size. A coupling is the size of eQVzz/h, for the isotope's tabulated quadrupole moment Q (Stone, IAEA, INDC(NDS)-0833, 2021). A site's number counts its element's sites in the structure's order.", "Spin–orbit coupling is left out, which can move the gradients at and beside Te. In our tests it moved some heavy elements' by next to nothing, and Bi's in Bi₂Se₃ by over half.", "The remaining notes are on the crystal's structure and ground state.", "The gap in r²SCAN+rVV10 is typically 20 to 30% too narrow, by our tests.", "With spin–orbit coupling a gap in r²SCAN+rVV10 is usually too narrow, so it needn't be nearer the real one than the gap without."], "caution": "Some of these results are doubtful; see the notes after them.", "values": {"sites": {"Cs1": {"Vzz_1e21_V_per_m2": -18.8, "asymmetry": 0.75, "isotope": "133Cs", "quadrupole_coupling_size_MHz": 1.56, "highest_NQR_line_MHz": 0.313}, "Cs2": {"Vzz_1e21_V_per_m2": 10.9, "asymmetry": 0.93, "isotope": "133Cs", "quadrupole_coupling_size_MHz": 0.908, "highest_NQR_line_MHz": 0.176}, "Cs3": {"Vzz_1e21_V_per_m2": -7.16, "asymmetry": 0.88, "isotope": "133Cs", "quadrupole_coupling_size_MHz": 0.594, "highest_NQR_line_MHz": 0.117}, "Te": {"Vzz_1e21_V_per_m2": -2.84, "asymmetry": 0.93}, "Cl": {"Vzz_1e21_V_per_m2": -1.58, "asymmetry": 0.08, "Vzz_axis": "along a", "isotope": "35Cl", "quadrupole_coupling_size_MHz": 3.12, "highest_NQR_line_MHz": 1.56}, "F": {"Vzz_1e21_V_per_m2": -0.85, "asymmetry": 0.58}}}, "structure": {"cell": {"a": 6.667, "b": 7.996, "c": 10.726, "beta": 100.77}, "sites": [["Cs", "2e", 0.1627, 0.25, 0.0584], ["Cs", "2e", 0.7755, 0.25, 0.6103], ["Cs", "4f", 0.3207, 0.5097, 0.731], ["Te", "2e", 0.2126, 0.25, 0.4117], ["Cl", "2e", 0.6433, 0.25, 0.9712], ["F", "2e", 0.1051, 0.25, 0.8028]], "relaxed_in": "r²SCAN+rVV10", "starting_structure": "a calculated one from the Alexandria database"}, "ground_state": {"method": "r²SCAN+rVV10", "program": "dft", "energy_above_hull_meV_per_atom": 90, "magnetic_order": "none"}, "notes_on_the_results": {"notes": ["By Löwdin's projections, Cl's p orbital along the axis of Vzz holds 1.83 electrons, and the two across it 1.84 each on average. These counts move charge from anions to cations, so they compare only between sites with like neighbours, and to about 0.03 electron. In our tests an imbalance of under 0.2 electron followed the gradient poorly.", "Where the asymmetry is near 1, Vzz's sign and axis say little."]}, "run_times": {"this_property": ["r²SCAN+rVV10 single point with electric field gradients (14 atoms, 80 k-points): 21 s on 16 vCPUs (Intel Xeon).", "r²SCAN+rVV10 single point (14 atoms, 80 k-points): 16 s on 16 vCPUs (Intel Xeon).", "Together these used 9.9 vCPU-minutes."]}}